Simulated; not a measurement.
{"film": "amorphous In–Ga–Zn oxide (In:Ga:Zn = 2:1:1)", "defect": "an oxygen vacancy", "method": "Plane-wave PAW DFT in VASP 6.6.1, with the potentials In_d, Ga_d_GW, Zn, O and H, at 450 eV, in a periodic amorphous cell of about 72 metal atoms, made self-consistent at the one k-point (¼, ¼, ¼). Each run begins with a rough one in PBEsol, which in a charged cell gives a BRMIX warning, as it starts from neutral atoms. Every run is a single point at a structure that r²SCAN relaxed in our DFT code, in a cell that a learned potential had quenched. A defect's structure is a minimum from a search about one site. It needn't be the lowest there, nor its charge the stable one. The cell has one defect for about 100 O, and a uniform background cancels any charge. Its O are matched to the perfect film's by the least movement, which also names any vacant site, and a distance from the defect is from the nearest of that site and its H. r²SCAN and LAK are meta-GGAs, and HSE06 is a screened hybrid. A quadrupole coupling, as NMR sees it, is C_Q = eQV_zz/h, where V_zz is the largest principal value in size of the electric field gradient at the nucleus, with the atoms at rest and no spin. η is that tensor's asymmetry, from 0 to 1, and near 1 the sign of C_Q means little. Q is 2.85783 for ²H, −25.58 for ¹⁷O, 772 for ¹¹⁵In, 107 for ⁷¹Ga and 122 for ⁶⁷Zn, in mb (Pyykkö, Mol. Phys. 116, 1328, 2018), the last good to 8%. The cores are frozen, so their polarisation is left out. The atoms described are any H, any hydroxyl's O, the nearest metal to any H on metal and, where electrons are trapped, the nearby metal or pair of metals whose spheres gain most s electrons in r²SCAN. Beside an H, those must also match the metals that hold the electrons in our DFT code. If that leaves no O or no metal, the most changed one is added, which is that within 4 Å whose 1s level the defect moves most, up or down. In, Ga and Zn count as bonded to O within 2.65, 2.35 and 2.5 Å, and to H within 2.45, 2.2 and 2.25, and H to O within 1.3.", "film's_making": "The film is modelled by 8 cubic, periodic and stoichiometric cells of 171 atoms, with no surface and no hydrogen of their own. A learned potential cooled each from a melt, at 10 K/ps from 1,900 to 700 K, at no pressure. r²SCAN relaxed the cells to zero pressure, though a cube keeps a shear stress of about 1 GPa, and aged them: it put a vacancy (neutral, and +2) or a proton at each O, or a hydride beside each metal atom, relaxed, undid that and relaxed again, and kept any form that was over 0.04 eV lower with no O–O or metal–metal bond. A wider search can still find lower ones. A sputtered or ALD film isn't made so, and its structure may differ.", "known_errors": "Against PySCF's r²SCAN with all electrons in 11 small molecules, the gradients at In, Ga and Zn were on average 10 to 12% too small with the usual potentials, and 2 to 4% with semicore ones, which free the next s and p shells. With either they were about 4% too small at O, and 3% too large at H. In four cells of amorphous InGaZnO₄, semicore potentials raised In's by 10%, Ga's by 9% and Zn's by 4%. No value here is corrected for that. In five defects' cells with the usual potentials, a cutoff of 600 eV or four k-points moved an element's in r²SCAN by under 1% on average. No larger cell was tried, and no second code has repeated a film.", "lab_check": "Against seven measured couplings of Zn, Ga and O in crystalline oxides and hydroxides, r²SCAN's median miss was 20%, which misses our bar of 15%, LAK's 20% and HSE06's 18%. r²SCAN's were 20 to 26% too small at three Ga, 43% at the one Zn, and up to 17% too large at three O. With semicore potentials, which we tried afterwards, its median miss was 18%. We found none at In or H, or in a film.", "series": "Quadrupole couplings: oxygen vacancies in amorphous In–Ga–Zn oxide (In:Ga:Zn = 2:1:1)", "cell": {"name": "cell 7, site 149", "atoms_with_no_defect": "In36 Ga18 Zn18 O99", "side_Å": 13.11, "film's_density_g/cm³": 6.1}, "charge": "+2", "metals_about_the_vacant_site_in_the_perfect_film": "In3Zn", "atoms_within_4_Å_of_the_defect_or_described_below,_by_their_numbers_in_this_cell,_xyz_in_Å": "the vacant site: 0.00 0.00 0.00; In 21: 2.20 -0.26 -0.10; O 120: -1.80 1.49 0.52; O 161: 1.17 -2.06 -0.55; In 33: 0.06 2.38 0.96; O 76: 1.93 1.76 0.28; Zn 67: -1.72 0.14 2.02; O 160: 0.03 0.63 2.59; In 28: -0.42 -1.86 -1.90; O 108: 0.63 -0.28 -2.79; O 92: -2.34 -1.06 -1.45; O 78: 0.06 2.74 -1.63; In 32: -3.07 0.85 -0.98; O 148: 2.67 -1.04 1.75; Zn 71: 1.17 -0.91 3.09; O 80: -2.71 -1.39 1.64; O 84: 0.39 -2.61 2.54; O 134: 3.49 -0.65 -1.63; Zn 57: -1.44 -2.88 2.22; In 1: 1.83 -3.30 1.24", "about_this_form": ["The film doesn't go back once this defect is undone, so its changes include a lasting rearrangement."], "nuclei": [{"nucleus": "¹⁷O of atom 160", "is": "the most changed O within 4 Å", "neighbours_(and_how_many_O_each_metal_has)": "Zn at 1.91 Å (4 O), Zn at 1.98 Å (4 O), In at 2.20 Å (5 O), In at 2.39 Å (6 O)", "from_the_defect_Å": 2.67, "in_the_perfect_film": "Zn at 1.89 Å (4 O), Zn at 1.89 Å (4 O), In at 2.06 Å (5 O)", "moved_from_there_Å": 0.47, "in_the_perfect_film_in_r²SCAN": {"C_Q_MHz": 3.82, "η": 0.38}, "C_Q_MHz": {"r²SCAN": 1.05, "LAK": 1.03, "HSE06": 1.07}, "η": {"r²SCAN": 0.74, "LAK": 0.6, "HSE06": 0.73}}, {"nucleus": "¹¹⁵In of atom 21", "is": "the most changed metal within 4 Å", "neighbours": "O at 2.04, 2.07, 2.07 and 2.12 Å; nearest metal Zn at 3.23 Å", "from_the_defect_Å": 2.21, "in_the_perfect_film": "O at 2.09, 2.09, 2.09, 2.15 and 2.21 Å; nearest metal In at 3.14 Å", "moved_from_there_Å": 0.17, "in_the_perfect_film_in_r²SCAN": {"C_Q_MHz": 92, "η": 0.99}, "C_Q_MHz": {"r²SCAN": 298, "LAK": 294, "HSE06": 313}, "η": {"r²SCAN": 0.27, "LAK": 0.26, "HSE06": 0.27}}], "other_atoms_within_4_Å": {"columns": "the atom (and its neighbours), its distance from the defect in Å, C_Q in MHz in the perfect film in r²SCAN, the same here in r²SCAN, LAK and HSE06, and η here in r²SCAN", "rows": ["O 120 (In3Zn) 2.39 -3.09 -3.67 -3.40 -3.89 0.28", "O 161 (In3Zn) 2.43 -1.50 2.86 2.65 3.03 0.29", "In 33 (6 O) 2.56 -244 257 254 269 0.75", "O 76 (In4) 2.62 -1.04 3.00 2.82 3.14 0.88", "Zn 67 (4 O) 2.66 27.2 -27.9 -28.2 -29.6 0.67", "In 28 (5 O) 2.69 175 244 239 259 0.58", "O 108 (In2Ga) 2.87 4.65 3.51 3.20 3.69 0.37", "O 92 (In4) 2.95 -2.37 -2.69 -2.54 -2.78 0.61", "O 78 (In3Zn) 3.18 2.95 2.80 2.64 2.86 0.51", "In 32 (4 O) 3.33 -260 -245 -242 -262 0.77", "O 148 (In3Zn) 3.36 2.62 2.69 2.42 2.91 0.34", "Zn 71 (4 O) 3.43 -15.3 10.5 10.7 10.8 0.57", "O 80 (InGaZn2) 3.46 3.28 3.78 3.57 3.92 0.78", "O 84 (InZn2) 3.66 2.76 4.24 3.93 4.44 0.48", "O 134 (In2GaZn, was In2Ga) 3.91 5.30 4.52 4.21 4.74 0.63", "Zn 57 (4 O) 3.91 23.1 24.7 25.2 25.2 0.60", "In 1 (6 O) 3.97 -218 -278 -275 -295 0.09"]}, "run_times": ["r²SCAN ground state, with core levels and field gradients, in VASP, 2 runs (170 to 171 atoms): 624 to 644 s each on 16 vCPUs (Intel Xeon).", "LAK ground state, with core levels and field gradients, in VASP (170 atoms): 812 s on 16 vCPUs (AMD EPYC).", "HSE06 ground state, with core levels and field gradients, in VASP (170 atoms): 3,067 s on 16 vCPUs (Intel Xeon)."]}